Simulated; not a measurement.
{"formula": "Ir2S3", "space_group": "Pbcn", "property": "point defect", "of": {"defect": "Br on S's site", "site": ["S", "8d", 0.1502, 0.1093, 0.391]}, "method": {"name": "r²SCAN supercell at one k-point, searched from several starting structures in PBEsol, corrected for its size, and set against HSE06's band edges", "program": "VASP 6.6.1, with our DFT code for the band edges and the permittivity, and pydefect 0.10.1 for the correction", "known_error": "Twenty donors' levels were 0.15 eV from measured ones on average, but the seven deeper than 0.1 eV were 0.4 off and the worst 1.4; formation energies were 0.5 eV off for Schottky and Frenkel pairs, nearly all in halides, and a like calculation of neutral oxygen vacancies was 0.8 eV off."}, "notes": ["Charges from +1 to −1 were calculated, in a supercell of 80 atoms whose images lie 12.1 Å apart. There, at one mean-value k-point, away from Γ, VASP relaxed nine defect structures with PBEsol, and then, with r²SCAN, the best at each charge that the defect held. A relaxation stops, often at its first step in the second functional, once it is predicted to gain under 4 meV more in the first or 8 meV in the second, and that gain is counted. One that runs out of steps may have up to 50 meV left. The size correction (after Kumagai and Oba) uses a static permittivity of 16.7 to 18.4 by axis. Of two sites it is on the one that is lowest at a charge of +1, by 0.17 eV in PBEsol. Its other charges were started only there, and on another site its levels may differ.", "Br₂ is taken as no richer than at 1000 K and 1 bar, and all else is at 0 K."], "caution": "Some of these results are doubtful; see the notes after them.", "values": {"host_band_gap_eV": 1.78, "stable_charges": [1, 0], "further_charges_may_be_stable": true, "transition_levels": [{"charges": "+1/0", "above_valence_band_eV": 1.67, "below_conduction_band_eV": 0.11, "kind": "probably a shallow donor"}], "formation_energy_with_fermi_level_at_valence_band_top_eV": {"+1": 1.48, "0": 3.15}, "formation_energy_with_fermi_level_in_mid_gap_eV": 2.37, "growth_for_these_energies": {"favours_the_defect": "most", "chemical_potentials_from_elements_at_0_K_eV": {"Br": -1.08, "S": -0.84}, "in_equilibrium_with": ["Br₂ gas at 1000 K and 1 bar", "elemental Ir"]}, "unpaired_electrons": {"+1": 0, "0": 1}}, "structure": {"cell": {"a": 8.502, "b": 6.027, "c": 6.167}, "sites": [["Ir", "8d", 0.1078, 0.2493, 0.0297], ["S", "4c", 0, 0.5452, 0.25], ["S", "8d", 0.1502, 0.1093, 0.391]], "relaxed_in": "r²SCAN", "starting_structure": "a calculated one from the Materials Project"}, "ground_state": {"method": "r²SCAN", "program": "our DFT code", "energy_above_hull_meV_per_atom": 0, "magnetic_order": "none"}, "notes_on_the_results": {"notes": ["Aligned by the mean electrostatic potential, HSE06's valence-band top lies 0.42 eV below r²SCAN's, and its conduction-band bottom 0.32 eV above r²SCAN's, whose gap is 1.04 eV with the supercell's settings. These values leave out spin–orbit coupling, which narrows the ground state's gap by 0.04 eV. Unless it is said below, a deep level stays put while those edges move, so its depth changes by that edge's shift.", "At a charge of 0 the electron has a wide orbital made of the band's own states, so that electron's energy is counted from the conduction-band bottom, and moves with it from r²SCAN to HSE06.", "At a charge of +1, it has 4 Ir at 2.45 to 2.54 Å, where S had 4 Ir at 2.35 to 2.41 Å. At a charge of 0, with one unpaired electron and 49% of the atoms' spin on four Ir, it has 4 Ir at 2.46 to 2.57 Å, where S had 4 Ir at 2.35 to 2.41 Å.", "This method has missed carriers that trap themselves on low-spin Co in its oxides, so it may miss one on Ir here, and a level near a band edge may in truth be deeper. At a charge of −1 the extra electrons spread widely from each of the search's usual starting structures that settled in PBEsol, whose conduction band lies too low. A DX centre isn't ruled out.", "With the Fermi level at the valence-band top, the formation energy is 5.05 eV at a charge of −1. By these runs that charge is never stable, and in a larger cell the defect may not keep it.", "The level (+1/0) is probably shallow, since nearly all of its depth is the correction for the cell's size. Only the nearest neighbours are listed, so longer bonds may be left out.", "Another form of this crystal is 1 meV per atom lower, so this one may be unstable to a distortion that this supercell can't hold.", "The remaining notes are on the crystal's structure and ground state.", "At its size, the gap in r²SCAN is typically 20 to 40% too narrow, by our tests, and can be under half the real one."]}, "run_times": {"this_property": ["Our DFT code, r²SCAN single point (20 atoms, 36 k-points): 16 s on 4 vCPUs (AMD EPYC).", "Our DFT code, HSE06 single point with band energies (20 atoms, 64 k-points, bands at 3 k-points): 4.0 min on 16 vCPUs (AMD EPYC).", "Our DFT code, r²SCAN single point with band energies (20 atoms, 64 k-points, bands at 4 k-points): 18 s on 4 vCPUs (AMD EPYC).", "Our DFT code, r²SCAN DFPT Γ-point phonons, permittivity and Born charges with their ground state (20 atoms, 72 k-points, further k-points of its own for the field's response): 2.4 min on 16 vCPUs (AMD EPYC).", "pydefect, finite-size charge corrections, 9 runs: 2 to 3 s each on 4 vCPUs, summing to 20 s.", "Its runs, timed or not, include those on the perfect crystal, and any on an element, but not those behind its hull of competing phases."]}}